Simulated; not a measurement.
{"material": "P-6m2 WN(0001) on Cmcm Y₃Ge₄(001)", "family": "joints between two conductors", "design": {"substrate": "Y3Ge4", "film": "WN", "fit": 1}, "method": "One abrupt interface between two stoichiometric slabs in vacuum, at 0 K, with the film strained to the substrate. Indices are on the axes of each space group's standard setting. Each crystal was relaxed beforehand in r²SCAN+rVV10 in VASP. The learned potential PET-MAD ranked its faces and endings, and with D3 chose the arrangement, and but for magnetic metals and some other magnets set the film's thinning and inner displacements and each slab's far face, which DFT holds as they are. r²SCAN+rVV10 in our DFT code (PAW, 480 eV, dipole correction) relaxed up to 6 Å on each side of the interface, and the same atoms of each slab alone, for up to three pairs of endings. The values are those of the pair with the highest work of separation less the cost of its two cuts, which is the potential's less what the bare slabs gain in DFT.", "check_against_measurements": {"summary": "The works were compared with published values for 30 pairs. The 6 pairs of solid elements, whose values rest on estimated surface energies, were 0.27 J/m² off (root mean square), but the 24 of a metal on a carbide, nitride or boride, mostly measured as liquid drops and then raised by 28% (the median by which the solid metals' calculated surface energies exceed their liquids' measured surface tensions), were 1.3 J/m² too high on average, and their differences hardly beat predicting none (1.15 against 1.26 J/m²). The work functions of 41 faces, nearly all of elements, were 0.31 eV off, and 0.11 eV too low on average. Works between other compounds, and the distance, are unchecked. About a fifth of the library was added after this comparison: most of its magnets, ordered alloys and semimetals, every crystal of over 24 atoms, and those with Pr, Nd or a noble gas.", "properties": {"work of separation": {"bar": "missed, with an error in a change of 1.18 J/m², against a bar of 0.45 and 1.44 for predicting no change", "least_change_taken_as_resolved": "1.45 J/m²"}, "contact potential": {"bar": "missed, with an error in a change of 0.41 eV, against a bar of 0.30 and 0.82 for predicting no change", "least_change_taken_as_resolved": "0.45 eV"}}}, "warnings": ["Nothing tests how far the two crystals would react in time, or whether this interface could be grown. Other faces, endings or oxygen contents can give very different values."], "caution": "Some of these results are doubtful; see the notes after them.", "substrate": {"formula": "Y3Ge4", "space_group": "Cmcm", "lattice_lengths_A": [4.066, 10.633, 14.208], "face": "(001)", "cells_in_the_ending": 1, "outer_planes_before_relaxing": "YGe, Ge at 1.5 Å, YGe at 3.0 Å", "on_the_relaxed_bare_face": "each element's outermost atom lies at a depth of 0.0 Å for Ge and 0.5 Å for Y", "bare_work_function_eV": 4.05}, "film": {"formula": "WN", "space_group": "P-6m2", "lattice_lengths_A": [2.845, 2.845, 2.888], "face": "(0001)", "cells_in_the_ending": 1, "outer_planes_before_relaxing": "W, N at 1.4 Å, W at 2.9 Å", "on_the_relaxed_bare_face": "each element's outermost atom lies at a depth of 0.0 Å for W and 1.4 Å for N", "note": "The lattice lengths are the unstrained crystal's, and the bare levels the strained film's.", "bare_work_function_eV": 5.23}, "fit": "12 cells of WN(0001) on 4 of Y₃Ge₄(001), with [1-210] along [1-10], in 86.5 Å² and 152 atoms; the film is strained by +2.8% and +0.0% in the plane and −0.9% along its normal", "values": {"work_of_separation_J_per_m2": 3.94, "shortest_distance_across_A": 2.49, "contact_potential_eV": 1.18}, "standard_errors": {"work_of_separation_J_per_m2": 0.12, "contact_potential_eV": 0.17, "shortest_distance_across_A": 0.01}, "definitions": {"work_of_separation_J_per_m2": "The energy to part the interface into two relaxed slabs, with the film still strained.", "shortest_distance_across_A": "The shortest distance between an atom of the substrate and one of the film.", "contact_potential_eV": "The film's work function less the substrate's, on the bare faces that join.", "standard_errors": "Rough allowances for tied endings, a field in a slab, charge in r²SCAN's bands or a semimetal's gap on the k-mesh. They aren't statistical, and leave out the method's own error."}, "search": ["the learned potential PET-MAD, with D3's dispersion, relaxed 96 placings of 6 pairs of endings, and has a work of separation of 3.52 J/m² for this one", "Y₃Ge₄ ends, before relaxing and in one cell of its face, in YGe, Ge at 1.5 Å, YGe at 3.0 Å", "WN ends, before relaxing and in one cell of its face, in W, N at 1.4 Å, W at 2.9 Å"], "other_endings": ["in the same DFT with Y₃Ge₄ ending in Ge, YGe at 1.5 Å, which ranks 0.16 J/m² behind: contact potential +0.85 eV and work of separation 3.69 J/m², with a bare work function of 4.38 eV for Y₃Ge₄ and W–Ge nearest across (its joined cell's furthest atom, of Ge, moved 1.42 Å; less sure, for a rearranged joined cell and the start of a reaction or of mixing)", "in the same DFT with Y₃Ge₄ ending in YGe, YGe at 2.2 Å, which ranks 0.29 J/m² behind: contact potential +2.26 eV and work of separation 3.56 J/m², with a bare work function of 2.97 eV for Y₃Ge₄ and W–Ge nearest across (its joined cell's furthest atom, of Ge, moved 1.05 Å)", "another pair of endings ties with the first, in this ranking or in the potential's alone, so its values could have come first"], "bonding": "shortest distance across 2.49 Å (W–Ge, the film's atom first); contacts within 1.17 times their covalent radii and 0.7 Å of both atoms' shortest: W–Ge 16.2 per nm² at 2.49–3.04 Å, W–Y 10.4 per nm² at 2.95–3.36 Å", "structure": {"cell_A": [[-2.033, 5.317, 0.0], [-14.232, -5.317, 0.0], [0.0, 0.0, 38.4]], "symbols": "Y Ge Ge Y Ge Y Ge Y Ge Ge Y Ge Y Ge Y Ge Ge Y Ge Y Ge Y Ge Ge Y Ge Y Ge Y Ge Ge Y Ge Y Ge Y Ge Ge Y Ge Y Ge Y Ge Ge Y Ge Y Ge Y Ge Ge Y Ge Y Ge N W N W N W N W N W N W N W N W N W N W N W N W N W N W N W N W N W N W N W N W N W N W N W N W N W N W N W N W N W N W N W N W N W N W N W N W N W N W N W N W N W N W N W N W N W N W N W N W", "substrate_atoms": 56, "positions_from_the_learned_potential_A": [[-8.13, -0.6, 7.05], [-8.13, 2.48, 6.98], [-6.1, -1.33, 9.04], [-10.17, 1.74, 9.2], [-12.2, -0.04, 10.56], [-6.1, -1.8, 11.97], [-10.17, 1.28, 12.14], [-8.13, 0.48, 14.15], [-8.13, -2.42, 14.15], [-10.11, 1.27, 16.13], [-6.12, -1.77, 16.47], [-12.16, 0.16, 17.17], [-10.15, 1.12, 19.17], [-6.21, -1.36, 19.63], [-4.07, -0.6, 7.05], [-4.07, 2.48, 6.98], [-4.07, 3.99, 9.04], [-6.1, 1.74, 9.2], [-8.13, -0.04, 10.56], [-4.07, 3.51, 11.97], [-6.1, 1.28, 12.14], [-4.07, 0.48, 14.15], [-6.1, 2.9, 14.15], [-6.13, 1.35, 16.1], [-4.1, 3.56, 16.41], [-8.1, 0.22, 17.33], [-6.17, 1.75, 19.09], [-4.36, 4.05, 19.5], [-2.03, 4.71, 7.05], [-14.23, -2.83, 6.98], [-14.23, -1.33, 9.04], [-2.03, 1.74, 9.2], [-4.07, -0.04, 10.56], [-14.23, -1.8, 11.97], [-2.03, 1.28, 12.14], [-14.23, -4.83, 14.15], [-2.03, 2.9, 14.15], [-2.0, 1.26, 16.13], [-14.24, -1.86, 16.49], [-4.14, 0.3, 17.32], [-2.29, 1.71, 19.11], [-14.04, -2.01, 19.68], [-12.2, -0.6, 7.05], [-10.16, -2.83, 6.98], [-10.17, -1.33, 9.04], [-12.2, -3.57, 9.2], [-2.03, 5.27, 10.56], [-10.17, -1.8, 11.97], [-12.2, -4.04, 12.14], [-12.2, 0.48, 14.15], [-12.2, -2.42, 14.15], [-12.24, -4.06, 16.17], [-10.1, -1.87, 16.46], [-2.09, 4.74, 18.27], [-11.89, -4.09, 19.18], [-9.71, -1.89, 19.65], [-8.56, 2.74, 31.42], [-7.01, 3.32, 30.31], [-8.62, 2.71, 28.76], [-7.05, 3.29, 27.41], [-8.62, 2.69, 25.99], [-7.01, 3.26, 24.57], [-8.59, 2.72, 23.18], [-6.97, 3.24, 21.76], [-9.41, -2.13, 31.42], [-7.85, -1.56, 30.31], [-9.47, -2.17, 28.76], [-7.9, -1.59, 27.41], [-9.47, -2.16, 26.0], [-7.89, -1.6, 24.55], [-9.48, -2.13, 23.18], [-7.89, -1.58, 21.66], [-7.55, 0.09, 31.42], [-5.99, 0.66, 30.31], [-7.6, 0.05, 28.76], [-6.04, 0.63, 27.41], [-7.6, 0.04, 26.0], [-5.99, 0.59, 24.56], [-7.55, -0.0, 23.21], [-5.96, 0.49, 21.73], [-10.43, 0.53, 31.42], [-8.87, 1.1, 30.31], [-10.48, 0.49, 28.76], [-8.92, 1.07, 27.41], [-10.48, 0.5, 26.0], [-8.88, 1.07, 24.54], [-10.5, 0.54, 23.16], [-8.85, 1.09, 21.81], [-13.31, 0.97, 31.42], [-11.75, 1.55, 30.31], [-13.36, 0.94, 28.76], [-11.8, 1.52, 27.41], [-13.36, 0.95, 26.01], [-11.78, 1.56, 24.55], [-13.38, 1.0, 23.21], [-11.86, 1.6, 21.7], [-14.16, -3.9, 31.42], [-12.6, -3.33, 30.31], [-14.21, -3.94, 28.76], [-12.64, -3.36, 27.41], [-14.21, -3.93, 26.03], [-12.63, -3.31, 24.61], [-14.19, -3.9, 23.34], [-12.75, -3.3, 21.83], [-12.29, -1.69, 31.42], [-10.73, -1.11, 30.31], [-12.35, -1.72, 28.76], [-10.78, -1.14, 27.41], [-12.34, -1.7, 26.02], [-10.76, -1.1, 24.56], [-12.36, -1.65, 23.25], [-10.88, -1.04, 21.72], [-15.17, -1.24, 31.42], [-13.61, -0.67, 30.31], [-15.23, -1.28, 28.76], [-13.66, -0.7, 27.41], [-15.23, -1.28, 26.02], [-13.66, -0.66, 24.6], [-15.21, -1.25, 23.29], [-13.71, -0.58, 21.79], [-3.82, 4.52, 31.42], [-2.26, 5.09, 30.31], [-3.87, 4.48, 28.76], [-2.31, 5.06, 27.41], [-3.88, 4.46, 26.02], [-2.3, 5.06, 24.53], [-3.86, 4.44, 23.27], [-2.04, 4.75, 20.77], [-4.67, -0.36, 31.42], [-3.11, 0.22, 30.31], [-4.72, -0.39, 28.76], [-3.15, 0.19, 27.41], [-4.72, -0.42, 26.01], [-3.13, 0.15, 24.57], [-4.66, -0.45, 23.22], [-2.94, 0.09, 21.7], [-2.8, 1.86, 31.42], [-1.25, 2.43, 30.31], [-2.86, 1.82, 28.76], [-1.29, 2.4, 27.41], [-2.86, 1.81, 25.99], [-1.26, 2.43, 24.6], [-2.8, 1.76, 23.19], [-1.24, 2.38, 21.8], [-5.68, 2.3, 31.42], [-4.13, 2.88, 30.31], [-5.74, 2.26, 28.76], [-4.17, 2.85, 27.41], [-5.73, 2.24, 26.0], [-4.15, 2.82, 24.56], [-5.68, 2.18, 23.18], [-4.08, 2.73, 21.71]], "relaxed_positions_A": [[-8.13, -0.6, 7.05], [-8.13, 2.48, 6.98], [-6.1, -1.33, 9.04], [-10.17, 1.74, 9.2], [-12.2, -0.04, 10.56], [-6.1, -1.8, 11.97], [-10.17, 1.28, 12.14], [-8.13, 0.48, 14.15], [-8.13, -2.42, 14.15], [-10.1, 1.3, 16.12], [-6.12, -1.74, 16.43], [-12.13, 0.18, 17.18], [-10.13, 1.17, 19.16], [-6.19, -1.26, 19.65], [-4.07, -0.6, 7.05], [-4.07, 2.48, 6.98], [-4.07, 3.99, 9.04], [-6.1, 1.74, 9.2], [-8.13, -0.04, 10.56], [-4.07, 3.51, 11.97], [-6.1, 1.28, 12.14], [-4.07, 0.48, 14.15], [-6.1, 2.9, 14.15], [-6.15, 1.36, 16.11], [-4.14, 3.58, 16.4], [-8.09, 0.18, 17.39], [-6.21, 1.79, 19.08], [-4.44, 4.1, 19.51], [-2.03, 4.71, 7.05], [-14.23, -2.83, 6.98], [-14.23, -1.33, 9.04], [-2.03, 1.74, 9.2], [-4.07, -0.04, 10.56], [-14.23, -1.8, 11.97], [-2.03, 1.28, 12.14], [-14.23, -4.83, 14.15], [-2.03, 2.9, 14.15], [-1.98, 1.3, 16.15], [-14.23, -1.82, 16.51], [-4.13, 0.34, 17.32], [-2.35, 1.79, 19.1], [-14.08, -2.03, 19.72], [-12.2, -0.6, 7.05], [-10.16, -2.83, 6.98], [-10.17, -1.33, 9.04], [-12.2, -3.57, 9.2], [-2.03, 5.27, 10.56], [-10.17, -1.8, 11.97], [-12.2, -4.04, 12.14], [-12.2, 0.48, 14.15], [-12.2, -2.42, 14.15], [-12.23, -4.05, 16.17], [-10.09, -1.84, 16.44], [-2.16, 4.82, 18.31], [-11.91, -4.13, 19.15], [-9.76, -1.9, 19.65], [-8.53, 2.76, 31.43], [-6.97, 3.34, 30.33], [-8.58, 2.73, 28.78], [-7.02, 3.31, 27.43], [-8.58, 2.71, 26.01], [-6.98, 3.3, 24.58], [-8.56, 2.78, 23.18], [-6.97, 3.26, 21.79], [-9.37, -2.11, 31.43], [-7.82, -1.54, 30.33], [-9.43, -2.15, 28.78], [-7.86, -1.57, 27.43], [-9.42, -2.13, 26.01], [-7.84, -1.55, 24.57], [-9.45, -2.08, 23.2], [-7.88, -1.59, 21.7], [-7.51, 0.1, 31.43], [-5.95, 0.68, 30.33], [-7.57, 0.07, 28.78], [-6.0, 0.65, 27.43], [-7.58, 0.08, 26.01], [-5.97, 0.62, 24.59], [-7.48, 0.03, 23.19], [-5.93, 0.49, 21.75], [-10.39, 0.55, 31.43], [-8.83, 1.12, 30.33], [-10.45, 0.51, 28.78], [-8.88, 1.09, 27.43], [-10.44, 0.53, 26.01], [-8.87, 1.1, 24.53], [-10.52, 0.57, 23.19], [-8.87, 1.08, 21.89], [-13.27, 0.99, 31.43], [-11.71, 1.56, 30.33], [-13.33, 0.95, 28.78], [-11.76, 1.53, 27.43], [-13.34, 0.97, 26.01], [-11.77, 1.6, 24.58], [-13.36, 1.02, 23.2], [-11.84, 1.62, 21.74], [-14.12, -3.88, 31.43], [-12.56, -3.31, 30.33], [-14.17, -3.92, 28.78], [-12.61, -3.34, 27.43], [-14.17, -3.91, 26.04], [-12.62, -3.29, 24.61], [-14.18, -3.9, 23.33], [-12.73, -3.29, 21.86], [-12.25, -1.67, 31.43], [-10.7, -1.09, 30.33], [-12.31, -1.71, 28.78], [-10.74, -1.12, 27.43], [-12.31, -1.69, 26.03], [-10.74, -1.09, 24.6], [-12.33, -1.63, 23.25], [-10.83, -1.03, 21.75], [-15.14, -1.23, 31.43], [-13.58, -0.65, 30.33], [-15.19, -1.26, 28.78], [-13.62, -0.68, 27.43], [-15.19, -1.26, 26.03], [-13.63, -0.66, 24.62], [-15.17, -1.24, 23.32], [-13.71, -0.6, 21.81], [-3.78, 4.53, 31.43], [-2.23, 5.11, 30.33], [-3.84, 4.5, 28.78], [-2.27, 5.08, 27.43], [-3.84, 4.48, 26.03], [-2.27, 5.08, 24.56], [-3.84, 4.47, 23.31], [-2.17, 4.92, 20.8], [-4.63, -0.34, 31.43], [-3.07, 0.23, 30.33], [-4.68, -0.38, 28.78], [-3.12, 0.2, 27.43], [-4.69, -0.39, 26.01], [-3.1, 0.17, 24.6], [-4.6, -0.41, 23.2], [-2.93, 0.14, 21.74], [-2.77, 1.88, 31.43], [-1.21, 2.45, 30.33], [-2.82, 1.84, 28.78], [-1.25, 2.42, 27.43], [-2.83, 1.83, 26.0], [-1.23, 2.44, 24.62], [-2.8, 1.78, 23.19], [-1.24, 2.41, 21.85], [-5.65, 2.32, 31.43], [-4.09, 2.89, 30.33], [-5.7, 2.28, 28.78], [-4.14, 2.86, 27.43], [-5.7, 2.27, 26.0], [-4.13, 2.85, 24.59], [-5.66, 2.22, 23.2], [-4.07, 2.8, 21.76]], "largest_force_eV_per_A": 0.018}, "notes_on_the_results": {"warnings": ["The crystals have begun to react or mix, and the values include that. These atoms have lost at least half of their shortest bonds to their own crystal, and are bonded to the other: 1 W of WN (from N to Ge)."]}, "run_times": ["structure search with the learned potential PET-MAD and D3 (152 atoms): 552 s on 16 vCPUs (AMD EPYC).", "r²SCAN+rVV10 relaxation of a slab in our DFT code, 7 runs (56 to 152 atoms): 63 to 779 s each on 16 vCPUs (AMD EPYC, Intel Xeon).", "r²SCAN+rVV10 single point of a slab in our DFT code, 7 runs (56 to 152 atoms): 49 to 340 s each on 16 vCPUs (AMD EPYC, Intel Xeon)."]}